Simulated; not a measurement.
{"film": "amorphous Si₃N₄", "guest": "Mn", "method": "Plane-wave PAW DFT in our DFT code, at Γ, in fixed periodic cells with one added atom of the guest. Many starts were proposed by a learned potential, and r²SCAN found every structure here, with a cutoff of 330 eV, coarse grids and a held total spin. Energies are single points at those structures, with a free spin and the program's search for lower electronic states, in r²SCAN, r²SCAN+rVV10 and PBEsol at 570 eV, and in HSE06 and DD-PBE0 at 510 eV. (The cutoffs are smooth, and the program's warnings quote their upper ends, 10% higher.) Another method may prefer another site, spin or path than r²SCAN's. DD-PBE0 is PBE0 with 1/ε∞ of exact exchange, here 0.24. A full shell with a wide gap was tested for a magnetic state only in r²SCAN. There is no spin–orbit coupling, and no thermal or zero-point term. A cell's highest filled and lowest empty Kohn–Sham levels are given where they lie at the guest, shifted for its images, which can put them outside the gap.", "cells": "The film is modelled by 6 periodic cells, with no surface, which were chosen from 32 for a low energy, a wide gap and few dangling bonds. First learned NEP potentials quenched them from the melt at a median rate of about 20 K/ps and a chosen density, with springs against gas molecules, and the learned PET-MAD-S 1.6 annealed those. r²SCAN, in an earlier build of our DFT code, then aged each by keeping whichever of over 100 local disturbances lowered it, and r²SCAN+rVV10 relaxed it to zero stress. This record uses 4 of them.", "check_against_measurements": "We found no measured energy of solution or charge level to check these against. Ten ions' bonds in silica, two silicate glasses and As₂Se₃ were a mean of 3.7% from those in X-ray absorption, and mostly too long, which missed our mark of 3%. The measured ions have compensating charges nearby, which these lack, and six are in a glass of another composition.", "known_errors": "Cells scatter by a median 0.14 eV, and in 10 trials another seed's first search moved the stablest energy by a mean of 0.15 eV (each about 6% of a typical one), and at worst by 0.65 eV. In cells four times as large, 9 energies at charge +1 moved by a mean of 0.02 eV (about 1%), 16 at +2 by 0.10 eV (2%), and 10 at higher charges by 0.25 eV (5%), and at worst by 0.53 eV. About a tenth of charged sites have a potential that is centred away from the guest, and can be further off. VASP's r²SCAN, at the same structures, differed from 21 energies of solution by a mean of 0.04 eV (1.5%). A search twice as hard found a site over 0.1 eV lower for 16 of 81 charges, and ended that much higher for 3. Real films have rarer and deeper sites, and other defects, than a few small cells do, and their density may differ.", "film_alone": {"atoms_in_a_cell": {"N": 64, "Si": 48}, "density_g_per_cm3": 3.08, "r²SCAN_permittivity_at_Γ_as_a_median_of_three_cells": {"static": 8.44, "optical": 4.11}, "gap_at_Γ_eV": {"r²SCAN": 3.44, "r²SCAN+rVV10": 3.4, "PBEsol": 2.91, "HSE06": 4.31, "DD-PBE0": 4.98}, "flaws_summed_over_these_cells": {"N with 4 bonds": 14, "N with 2 bonds": 8, "Si with 5 bonds": 6}}, "definitions": "An energy of solution is that of moving one atom from its own crystal (Mn started in its antiferromagnetic tetragonal (γ) form, which in r²SCAN and r²SCAN+rVV10 slides to bcc, relaxed in each semilocal method on a dense mesh), or from the vacuum, to the lowest site found in a cell. Any electrons go to or from the middle of that method's gap. A real contact sets another Fermi level, and each eV higher adds the charge × 1 eV, so a negative energy needn't mean that the metal dissolves. A charge is the whole cell's, and needn't be the guest's oxidation state. Its images are corrected by Kumagai and Oba's scheme. Charges from 0 to +4 were tried. A learned potential relaxed over 100 starts in a cell, in its voids and its bonds, and at each charge r²SCAN relaxed the lowest few and some others. In cell 3 r²SCAN also started from low sites found there for Mg. The guest replaces no atom, so a slow reaction with the film could end lower. A charge has values only if r²SCAN leaves no loose electron, hole or spin in the film in at least half of the cells, though the film's own bonds may take up or give a pair of electrons. A level under 0 or over the gap lies in a band. Two of the film's atoms count as bonded up to 0.33 Å over their covalent radii's sum, unless both are Si, Ge, B or P and they share two or more N, O or C neighbours. A bond is listed as broken or made only if their distance also changes by over 0.5 Å, and a metal's contacts with metals, Si or Ge aren't listed.", "stablest_charge_at_mid-gap": {"r²SCAN": "0", "r²SCAN+rVV10": "0", "PBEsol": "0", "HSE06": "0", "DD-PBE0": "0"}, "its_mean_energy_of_solution_eV": {"from_its_crystal": {"r²SCAN": 0.08, "r²SCAN+rVV10": -0.01, "PBEsol": 0.9}, "from_the_free_atom": {"r²SCAN": -3.14, "r²SCAN+rVV10": -3.46, "PBEsol": -3.65, "HSE06": -2.63, "DD-PBE0": -2.65}}, "references'_moments_μB": {"the_free_atom": 5.0, "an_atom_of_its_crystal": {"r²SCAN": 3.7, "r²SCAN+rVV10": 3.7, "PBEsol": 0.9}}, "mean_charge_levels_over_the_valence_edge_eV": {"r²SCAN": {"+3/+2": -0.33, "+2/+1": 1.37, "+1/0": 1.43}, "r²SCAN+rVV10": {"+3/+2": -0.34, "+2/+1": 1.37, "+1/0": 1.44}, "PBEsol": {"+3/+2": -0.14, "+2/0": 1.19}, "HSE06": {"+3/+2": -0.03, "+2/0": 2.07}, "DD-PBE0": {"+3/+2": 0.31, "+2/0": 2.4}}, "methods_agree_on": {"the_stablest_charge": true, "the_sign_from_its_crystal": false, "the_sign_from_the_free_atom": true}, "by_charge": {"0": {"mean_from_its_crystal_eV": {"r²SCAN": 0.08, "r²SCAN+rVV10": -0.01, "PBEsol": 0.9}, "mean_from_the_free_atom_eV": {"r²SCAN": -3.14, "r²SCAN+rVV10": -3.46, "PBEsol": -3.65, "HSE06": -2.63, "DD-PBE0": -2.65}, "r²SCAN_lowest_sites": {"cell 1": {"from_its_crystal_eV": -0.16, "film's_bonds_changed": {"broken": {"Si–N": 6}, "made": {"Si–N": 5}}, "neighbours_Å": "N 2.03, N 2.09, N 2.09, N 2.31", "guest's_Bader_charge_e": 1.33, "cell's_moment_μB": 5.0, "guest's_Hirshfeld_moment_μB": 4.34, "highest_filled_level": {"over_the_film's_valence_edge_eV": 0.76, "share_on_the_guest": 0.1}, "lowest_empty_level": {"over_the_film's_valence_edge_eV": 2.94, "share_on_the_guest": 0.25}, "atoms_within_3.6_Å_of_the_guest_xyz": "N -1.29 -1.39 -0.73; N 1.51 0.19 -1.42; N 0.27 0.76 1.93; N -1.38 1.35 -1.26; Si 1.48 -1.58 -1.46; Si -2.29 -0.25 -1.43; Si 1.88 1.62 1.73; Si 0.95 -0.63 2.88; N 1.38 -2.10 1.99; Si -2.57 1.92 -0.12; Si -1.16 1.45 2.68; N -1.83 2.34 1.39; Si -1.13 -3.07 -0.60; Si 3.15 0.70 -0.82; N -0.75 -1.46 2.95; N 2.74 1.97 0.28; N -3.49 0.45 -0.34; N 2.56 0.26 2.46; Si 1.78 1.06 -2.94"}, "cell 2": {"from_its_crystal_eV": 0.73, "film's_bonds_changed": {"broken": {"Si–N": 2}}, "neighbours_Å": "N 1.87, N 2.07, N 2.24, Si 2.25, Si 2.42, N 2.43", "guest's_Bader_charge_e": 0.9, "cell's_moment_μB": 3.0, "guest's_Hirshfeld_moment_μB": 3.01, "highest_filled_level": {"over_the_film's_valence_edge_eV": 0.45, "share_on_the_guest": 0.34}, "lowest_empty_level": {"over_the_film's_valence_edge_eV": 2.71, "share_on_the_guest": 0.69}, "atoms_within_3.6_Å_of_the_guest_xyz": "N -1.37 1.23 0.29; N 1.57 1.10 -0.78; N 0.30 -2.11 -0.66; Si -1.44 -1.66 -0.50; Si -0.97 0.03 -2.21; N 1.36 0.61 1.92; Si 1.30 -1.60 -2.08; Si -2.40 0.79 1.53; Si -1.49 2.49 -0.87; Si 1.41 2.71 -0.31; Si 1.04 -2.94 0.75; Si 2.72 -0.45 1.66; N 0.36 -0.61 -3.14; N -2.14 -1.27 -2.06; N -1.36 1.68 -2.40; N 0.02 -2.49 2.08; Si 0.17 0.56 3.19; Si 3.08 0.40 -1.01; N 2.47 -2.01 0.93; N -1.52 0.45 2.97; N -0.14 3.48 -0.52; N -2.40 -2.59 0.63"}, "cell 3": {"from_its_crystal_eV": 0.08, "film's_bonds_changed": {"broken": {"Si–N": 3}, "made": {"Si–N": 1, "Si–Si": 1}}, "neighbours_Å": "N 2.09, N 2.11, N 2.18, N 2.48", "cell's_moment_μB": 5.0, "guest's_Hirshfeld_moment_μB": 4.5, "lowest_empty_level": {"over_the_film's_valence_edge_eV": 2.56, "share_on_the_guest": 0.77}, "atoms_within_3.6_Å_of_the_guest_xyz": "N -2.04 -0.44 -0.10; N 1.58 -0.79 1.17; N -0.42 0.39 -2.10; N -0.56 0.51 2.36; Si 0.35 -1.01 2.31; Si -0.03 -1.28 -2.58; N -0.40 -2.44 1.62; N 1.58 -1.52 -2.11; Si -2.45 -1.91 -0.70; N -1.17 -2.33 -1.88; Si 0.75 1.54 -2.73; Si -3.17 0.78 -0.32; Si -2.37 0.71 2.49; N -2.91 1.65 1.17; Si 0.34 2.01 2.94; N 2.07 2.18 -1.98"}, "cell 4": {"from_its_crystal_eV": -0.31, "film's_bonds_changed": {"broken": {"Si–N": 2}, "made": {"Si–N": 1, "Si–Si": 1}}, "neighbours_Å": "N 2.05, N 2.12, N 2.23, N 2.30", "guest's_Bader_charge_e": 1.36, "cell's_moment_μB": 5.0, "guest's_Hirshfeld_moment_μB": 4.46, "lowest_empty_level": {"over_the_film's_valence_edge_eV": 2.82, "share_on_the_guest": 0.73}, "atoms_within_3.6_Å_of_the_guest_xyz": "N 1.25 1.04 1.24; N -1.98 0.08 -0.75; N 1.49 0.90 -1.40; N 0.17 -2.10 0.92; Si 2.01 1.81 0.00; N 1.15 -1.76 -1.99; Si 0.84 -2.85 -0.60; Si 2.33 -0.47 -1.98; Si -2.18 -1.60 -1.55; Si 0.85 0.96 2.85; Si -2.96 0.92 0.51; N 0.37 -0.62 3.16; Si 1.13 -1.94 2.42; Si -2.18 1.35 -2.14; N -0.71 2.18 -2.44; Si -1.48 -2.57 1.59; N -2.53 0.53 2.17; N -1.17 -3.00 -1.18; Si 1.02 2.48 -2.15; N -2.26 2.48 0.89; N 1.38 3.25 -0.60"}}}, "+1": {"mean_from_its_crystal_eV": {"r²SCAN": 0.38, "r²SCAN+rVV10": 0.25, "PBEsol": 1.16}, "mean_from_the_free_atom_eV": {"r²SCAN": -2.85, "r²SCAN+rVV10": -3.2, "PBEsol": -3.39, "HSE06": -2.47, "DD-PBE0": -2.49}, "r²SCAN_lowest_sites": {"cell 1": {"from_its_crystal_eV": 0.37, "charge_correction_in_that_eV": 0.17, "film's_bonds_changed": {"broken": {"Si–N": 5}, "made": {"Si–N": 5}}, "neighbours_Å": "N 2.03, N 2.07, N 2.10, N 2.27", "guest's_Bader_charge_e": 1.37, "cell's_moment_μB": 4.0, "guest's_Hirshfeld_moment_μB": 4.39, "highest_filled_level": {"over_the_film's_valence_edge_eV": 0.23, "share_on_the_guest": 0.02}, "lowest_empty_level": {"over_the_film's_valence_edge_eV": 2.22, "share_on_the_guest": 0.02}, "atoms_within_3.6_Å_of_the_guest_xyz": "N -1.23 -1.44 -0.73; N 1.43 0.04 -1.50; N 0.22 0.70 1.96; N -1.41 1.31 -1.22; Si -2.29 -0.30 -1.38; Si 1.34 -1.66 -2.01; Si 1.82 1.56 1.77; Si 0.91 -0.69 2.90; N 1.33 -2.15 1.97; Si -2.61 1.86 -0.08; Si 3.07 0.60 -0.82; N 2.62 1.87 0.27; Si -1.20 1.41 2.71; N -1.87 2.29 1.42; Si -1.17 -3.12 -0.55; N -0.78 -1.51 3.00; N -3.51 0.38 -0.30; N 2.51 0.21 2.51; Si 1.71 1.02 -2.97; Si -0.83 2.56 -2.35"}, "cell 2": {"from_its_crystal_eV": 0.31, "charge_correction_in_that_eV": 0.08, "film's_bonds_changed": {"broken": {"Si–N": 5}, "made": {"Si–N": 4}}, "neighbours_Å": "N 1.97, N 2.02, N 2.15, N 2.27, Si 2.54", "guest's_Bader_charge_e": 1.25, "cell's_moment_μB": 4.0, "guest's_Hirshfeld_moment_μB": 3.88, "highest_filled_level": {"over_the_film's_valence_edge_eV": 0.04, "share_on_the_guest": 0.21}, "lowest_empty_level": {"over_the_film's_valence_edge_eV": 2.57, "share_on_the_guest": 0.29}, "atoms_within_3.6_Å_of_the_guest_xyz": "N 1.23 1.48 -0.41; N -1.39 -0.24 1.45; N -1.01 0.98 -1.63; N -0.31 -2.24 -0.08; Si 1.97 -0.68 1.45; Si -1.54 -1.97 1.19; Si 0.15 2.14 -1.77; Si -1.14 -2.03 -1.61; N 1.06 -0.23 2.82; N -2.56 -1.10 -1.23; Si 2.46 1.02 -1.60; Si 1.41 2.73 0.73; Si -0.64 -0.63 3.14; Si -2.47 0.40 -2.18; N 0.07 -1.75 -2.86; Si 1.20 -3.16 0.06; N 2.75 -0.60 -1.88; N -0.16 3.40 0.89; Si 1.76 -1.84 -2.50; N 2.37 -2.40 1.19; N -0.75 -2.30 2.65"}, "cell 3": {"from_its_crystal_eV": 1.0, "charge_correction_in_that_eV": 0.25, "film's_bonds_changed": {"broken": {"Si–N": 1}}, "neighbours_Å": "N 2.14, N 2.18, N 2.20, N 2.43", "guest's_Bader_charge_e": 1.36, "cell's_moment_μB": 4.0, "guest's_Hirshfeld_moment_μB": 4.49, "lowest_empty_level": {"over_the_film's_valence_edge_eV": 1.93, "share_on_the_guest": 0.75}, "atoms_within_3.6_Å_of_the_guest_xyz": "N 1.45 -1.05 1.16; N -0.48 0.05 -2.13; N -2.05 -0.80 -0.14; N -0.67 0.21 2.33; Si 0.23 -1.29 2.28; Si -1.67 -2.39 -0.24; Si -0.04 -1.64 -2.58; N -0.58 -2.72 1.34; Si 0.69 1.19 -2.79; N 1.56 -1.82 -2.12; Si -3.23 0.36 -0.34; N 1.99 1.81 -2.00; Si 0.25 1.70 2.90; N -2.96 1.34 1.09; N -0.96 -2.81 -1.76; Si -2.48 0.42 2.46; Si -1.76 1.01 -2.92"}, "cell 4": {"from_its_crystal_eV": -0.17, "charge_correction_in_that_eV": 0.22, "film's_bonds_changed": {"broken": {"Si–N": 2}, "made": {"Si–N": 1}}, "neighbours_Å": "N 1.97, N 2.18, N 2.19, N 2.32, Si 2.47", "guest's_Bader_charge_e": 1.2, "cell's_moment_μB": 4.0, "guest's_Hirshfeld_moment_μB": 3.9, "highest_filled_level": {"over_the_film's_valence_edge_eV": -0.28, "share_on_the_guest": 0.35}, "lowest_empty_level": {"over_the_film's_valence_edge_eV": 1.85, "share_on_the_guest": 0.31}, "atoms_within_3.6_Å_of_the_guest_xyz": "N -0.08 -0.97 1.71; N 0.05 1.21 -1.81; N 1.64 1.43 0.28; N 0.90 -2.07 -0.51; Si -2.21 1.11 0.16; Si 0.22 -2.50 1.05; Si 0.86 2.55 -0.82; N -1.52 1.82 1.59; Si 1.09 0.14 -2.81; Si 0.74 -0.47 3.11; Si 0.19 -2.65 -2.00; N 2.65 0.15 -2.05; Si 2.04 1.92 1.88; N -2.32 2.30 -1.06; Si 2.99 1.41 -0.93; Si -1.44 1.96 -2.50; N 0.45 -1.45 -3.16; N 2.21 0.45 2.74"}}}, "+2": {"mean_from_its_crystal_eV": {"r²SCAN": 0.73, "r²SCAN+rVV10": 0.58, "PBEsol": 1.42}, "mean_from_the_free_atom_eV": {"r²SCAN": -2.5, "r²SCAN+rVV10": -2.87, "PBEsol": -3.13, "HSE06": -2.47, "DD-PBE0": -2.48}, "r²SCAN_lowest_sites": {"cell 1": {"from_its_crystal_eV": 1.07, "charge_correction_in_that_eV": 0.66, "film's_bonds_changed": {"broken": {"Si–N": 5}, "made": {"Si–N": 7}}, "neighbours_Å": "N 2.03, N 2.06, N 2.09, N 2.25", "guest's_Bader_charge_e": 1.39, "cell's_moment_μB": 5.0, "guest's_Hirshfeld_moment_μB": 4.43, "highest_filled_level": {"over_the_film's_valence_edge_eV": -0.8, "share_on_the_guest": 0.39}, "atoms_within_3.6_Å_of_the_guest_xyz": "N -1.18 -1.50 -0.70; N 1.38 0.04 -1.53; N 0.21 0.62 1.99; N -1.44 1.24 -1.20; Si -2.31 -0.40 -1.31; Si 1.81 1.48 1.79; Si 0.89 -0.77 2.90; N 2.61 1.78 0.28; Si 3.04 0.49 -0.80; Si -2.64 1.78 -0.05; N -1.89 2.20 1.45; Si -1.21 1.31 2.74; Si 1.24 -1.25 -2.76; N 1.31 -2.24 2.00; Si -1.17 -3.18 -0.53; Si -0.83 2.52 -2.30; N -0.80 -1.61 3.03; N -3.54 0.29 -0.26; N 2.49 0.13 2.55; Si 1.80 1.11 -2.89"}, "cell 2": {"from_its_crystal_eV": 0.32, "charge_correction_in_that_eV": 0.48, "film's_bonds_changed": {"broken": {"Si–N": 3}, "made": {"Si–N": 3}}, "neighbours_Å": "N 1.98, N 1.98, N 2.17, N 2.48", "guest's_Bader_charge_e": 1.37, "cell's_moment_μB": 5.0, "guest's_Hirshfeld_moment_μB": 4.41, "highest_filled_level": {"over_the_film's_valence_edge_eV": -0.35, "share_on_the_guest": 0.47}, "lowest_empty_level": {"over_the_film's_valence_edge_eV": 2.56, "share_on_the_guest": 0.51}, "atoms_within_3.6_Å_of_the_guest_xyz": "N -0.69 -1.12 1.47; N -0.33 0.28 -1.94; N 2.17 -0.06 0.15; N 0.56 2.26 0.83; Si 2.18 1.59 0.83; N -1.77 -1.93 -1.19; Si -1.78 -0.51 -2.24; Si 0.64 1.50 -2.45; Si -0.55 2.17 2.22; Si -2.05 -0.51 2.35; Si -0.77 -2.85 1.17; N -1.91 1.18 2.28; N 0.42 -3.21 -0.06; Si -0.36 -2.93 -1.57; Si 3.11 -0.03 -1.37; Si 2.79 -1.37 1.42; N 1.78 -1.06 2.76; Si 0.09 -1.52 3.12; N -2.70 2.25 -0.06; N 2.27 0.88 -2.54; N 0.52 3.08 -1.76"}, "cell 3": {"from_its_crystal_eV": 1.17, "charge_correction_in_that_eV": 0.87, "film's_bonds_changed": "none", "neighbours_Å": "N 2.09, N 2.20, N 2.21, N 2.45", "guest's_Bader_charge_e": 1.37, "cell's_moment_μB": 5.0, "guest's_Hirshfeld_moment_μB": 4.5, "highest_filled_level": {"over_the_film's_valence_edge_eV": -1.22, "share_on_the_guest": 0.28}, "lowest_empty_level": {"over_the_film's_valence_edge_eV": 1.5, "share_on_the_guest": 0.75}, "atoms_within_3.6_Å_of_the_guest_xyz": "N 1.42 -1.01 1.15; N -2.05 -0.77 -0.16; N -0.52 0.09 -2.15; N -0.70 0.25 2.33; Si 0.21 -1.26 2.27; Si -1.69 -2.36 -0.27; Si -0.06 -1.60 -2.61; N -0.60 -2.71 1.32; Si 0.65 1.27 -2.73; N 1.54 -1.76 -2.13; Si -3.26 0.37 -0.35; N 1.97 1.88 -1.99; Si 0.23 1.74 2.91; N -0.98 -2.77 -1.79; N -3.00 1.36 1.06; Si -2.50 0.46 2.45; Si -1.83 0.99 -2.92"}, "cell 4": {"from_its_crystal_eV": 0.35, "charge_correction_in_that_eV": 0.83, "film's_bonds_changed": "none", "neighbours_Å": "N 2.02, N 2.12, N 2.26, N 2.27", "guest's_Bader_charge_e": 1.37, "cell's_moment_μB": 5.0, "guest's_Hirshfeld_moment_μB": 4.45, "highest_filled_level": {"over_the_film's_valence_edge_eV": -0.7, "share_on_the_guest": 0.42}, "lowest_empty_level": {"over_the_film's_valence_edge_eV": 2.17, "share_on_the_guest": 0.67}, "atoms_within_3.6_Å_of_the_guest_xyz": "N 1.20 1.11 1.19; N -1.98 0.13 -0.77; N 0.08 -2.07 0.91; N 1.50 0.93 -1.43; Si 2.01 1.85 -0.03; N 1.06 -1.70 -1.98; Si 0.73 -2.81 -0.59; Si 0.78 1.00 2.80; Si 2.30 -0.47 -1.99; Si -2.24 -1.55 -1.55; N 0.27 -0.56 3.12; Si -3.02 0.95 0.51; Si -1.98 1.42 -2.09; Si 1.05 -1.90 2.40; Si -1.57 -2.53 1.61; N -1.24 -2.95 -1.22; N -2.63 0.55 2.17; N -0.56 2.31 -2.55; Si 1.13 2.47 -2.18; N -2.40 2.52 0.90"}}}, "+3": {"mean_from_its_crystal_eV": {"r²SCAN": 2.78, "r²SCAN+rVV10": 2.62, "PBEsol": 3.02}, "mean_from_the_free_atom_eV": {"r²SCAN": -0.44, "r²SCAN+rVV10": -0.83, "PBEsol": -1.53, "HSE06": -0.28, "DD-PBE0": -0.3}, "r²SCAN_lowest_sites": {"cell 1": {"from_its_crystal_eV": 3.55, "charge_correction_in_that_eV": 1.38, "film's_bonds_changed": {"broken": {"Si–N": 5}, "made": {"Si–N": 7}}, "neighbours_Å": "N 2.02, N 2.06, N 2.09, N 2.27", "guest's_Bader_charge_e": 1.43, "cell's_moment_μB": 4.0, "guest's_Hirshfeld_moment_μB": 4.35, "highest_filled_level": {"over_the_film's_valence_edge_eV": -1.26, "share_on_the_guest": 0.44}, "atoms_within_3.6_Å_of_the_guest_xyz": "N -1.15 -1.51 -0.68; N 1.40 0.02 -1.51; N 0.24 0.59 1.99; N -1.43 1.23 -1.25; Si -2.30 -0.44 -1.31; Si 1.85 1.45 1.81; Si 0.92 -0.80 2.91; Si -2.63 1.76 -0.05; N 2.63 1.76 0.30; N -1.85 2.16 1.45; Si 3.07 0.47 -0.77; Si -1.18 1.28 2.74; Si 1.27 -1.27 -2.74; N 1.35 -2.26 2.01; Si -1.14 -3.20 -0.50; Si -0.77 2.53 -2.27; N -3.51 0.27 -0.26; N -0.76 -1.63 3.04; Si 1.82 1.09 -2.88; N 2.52 0.10 2.56"}, "cell 2": {"from_its_crystal_eV": 2.29, "charge_correction_in_that_eV": 1.26, "film's_bonds_changed": {"broken": {"Si–N": 3}, "made": {"Si–N": 3}}, "neighbours_Å": "N 1.90, N 1.90, N 2.12, N 2.27", "guest's_Bader_charge_e": 1.57, "cell's_moment_μB": 4.0, "guest's_Hirshfeld_moment_μB": 3.72, "lowest_empty_level": {"over_the_film's_valence_edge_eV": -0.11, "share_on_the_guest": 0.46}, "atoms_within_3.6_Å_of_the_guest_xyz": "N -0.65 -0.62 1.67; N -0.31 0.83 -1.68; N 2.05 0.40 0.34; N -1.63 -1.28 -0.92; N 0.43 -2.67 0.14; Si -1.77 0.06 -2.07; Si -0.33 -2.42 -1.39; Si -0.76 -2.38 1.41; N 0.55 2.83 1.05; Si 0.67 2.06 -2.21; Si 2.12 2.10 1.03; Si -2.04 0.02 2.54; Si 3.10 0.47 -1.17; Si 2.79 -0.89 1.66; Si 0.12 -1.01 3.35; N 0.84 -2.15 -2.66; N 1.79 -0.56 2.99; N 2.27 1.40 -2.33; N -1.91 1.70 2.47"}, "cell 3": {"from_its_crystal_eV": 3.19, "charge_correction_in_that_eV": 1.71, "film's_bonds_changed": {"broken": {"Si–N": 2}, "made": {"Si–N": 2}}, "neighbours_Å": "N 1.87, N 1.92, N 2.13, N 2.15, N 2.51", "guest's_Bader_charge_e": 1.59, "cell's_moment_μB": 4.0, "guest's_Hirshfeld_moment_μB": 3.64, "lowest_empty_level": {"over_the_film's_valence_edge_eV": 0.05, "share_on_the_guest": 0.48}, "atoms_within_3.6_Å_of_the_guest_xyz": "N 0.66 1.72 -0.33; N -1.43 -1.28 -0.15; N 0.53 -0.85 -1.89; N -1.33 0.79 1.50; N 1.62 -1.83 0.55; Si -2.37 -0.52 1.04; N 2.00 0.73 1.77; Si 1.18 2.20 1.21; Si 1.27 -2.30 -1.15; Si -1.23 -1.03 -2.45; Si 2.84 -0.51 0.84; N -2.27 0.31 -2.15; Si -0.13 2.85 -1.37; Si -1.69 2.45 1.10; Si -1.39 -2.96 -0.01; N -1.64 3.11 -0.51; N -0.27 2.76 2.26; N -0.11 -3.38 -1.23"}, "cell 4": {"from_its_crystal_eV": 2.09, "charge_correction_in_that_eV": 1.67, "film's_bonds_changed": {"broken": {"Si–N": 2}, "made": {"Si–N": 1}}, "neighbours_Å": "N 1.93, N 1.94, N 2.02, N 2.07, N 2.58", "guest's_Bader_charge_e": 1.57, "cell's_moment_μB": 4.0, "guest's_Hirshfeld_moment_μB": 3.63, "highest_filled_level": {"over_the_film's_valence_edge_eV": -1.5, "share_on_the_guest": 0.3}, "lowest_empty_level": {"over_the_film's_valence_edge_eV": 0.1, "share_on_the_guest": 0.48}, "atoms_within_3.6_Å_of_the_guest_xyz": "N 1.05 -1.39 0.82; N -1.36 -0.27 1.37; N 0.62 0.15 -1.91; N 0.49 2.01 -0.17; N -1.01 -2.30 -0.59; Si -2.21 -1.49 0.45; Si 1.45 1.61 -1.67; Si 0.69 -2.64 -0.25; N -2.07 1.30 -1.38; Si -1.16 2.51 -0.60; Si 1.66 -1.02 2.29; Si -1.19 0.11 3.03; Si 1.54 -1.03 -2.74; N 1.47 -2.47 -1.78; N 0.57 0.07 3.39; Si -1.78 0.56 -2.93; Si 1.18 3.06 1.15; N -1.93 2.86 0.84"}}}}, "charges_with_no_value": {"+4": "In r²SCAN a hole lies in the film, or in a new bond between its anions, in most or all of the cells."}, "doubts": ["Some of these results are doubtful; see the notes after them."], "notes_on_the_results": {"doubts": ["No lower charge than the stablest was tried.", "At charge 0 in cell 1, the guest binds to or undoes a flaw of the cell's own (N with 2 bonds, N with 4 bonds, Si with 5 bonds), which may hold some of the charge, and may be rarer in a real film.", "At charge 0 in cell 2, the guest binds to or undoes a flaw of the cell's own (N with 2 bonds, N with 4 bonds), which may hold some of the charge, and may be rarer in a real film.", "At charge 0 in cell 3, the guest binds to or undoes a flaw of the cell's own (N with 2 bonds, N with 4 bonds), which may hold some of the charge, and may be rarer in a real film.", "At charge 0 in cell 4, the guest binds to or undoes a flaw of the cell's own (N with 2 bonds, N with 4 bonds), which may hold some of the charge, and may be rarer in a real film.", "At charge 0, the cells' sites rank quite differently in PBEsol, HSE06 and DD-PBE0 than in r²SCAN, so the mean there is probably too high, and its levels unsure.", "At charge +1 in cell 1, the guest binds to or undoes a flaw of the cell's own (N with 2 bonds, N with 4 bonds, Si with 5 bonds), which may hold some of the charge, and may be rarer in a real film.", "At charge +1 in cell 2, the guest binds to or undoes a flaw of the cell's own (N with 2 bonds, N with 4 bonds), which may hold some of the charge, and may be rarer in a real film.", "At charge +1 in cell 3, the guest binds to or undoes a flaw of the cell's own (N with 2 bonds, N with 4 bonds), which may hold some of the charge, and may be rarer in a real film.", "At charge +1 in cell 4, the guest binds to or undoes a flaw of the cell's own (N with 2 bonds, N with 4 bonds), which may hold some of the charge, and may be rarer in a real film.", "At charge +2 in cell 1, the guest binds to or undoes a flaw of the cell's own (N with 2 bonds, N with 4 bonds, Si with 5 bonds), which may hold some of the charge, and may be rarer in a real film.", "At charge +2 in cell 1, the film ends 0.22 eV lower in r²SCAN once the guest is taken out again, and that gain isn't counted.", "At charge +2 in cell 2, the guest binds to or undoes a flaw of the cell's own (N with 2 bonds, N with 4 bonds), which may hold some of the charge, and may be rarer in a real film.", "At charge +2 in cell 3, the guest binds to or undoes a flaw of the cell's own (N with 2 bonds), which may hold some of the charge, and may be rarer in a real film.", "At charge +2 in cell 4, the guest binds to or undoes a flaw of the cell's own (N with 2 bonds), which may hold some of the charge, and may be rarer in a real film.", "At charge +3 in cell 1, in r²SCAN, r²SCAN+rVV10, PBEsol, HSE06 and DD-PBE0, a hole lies in the film, or in a new bond between its anions.", "At charge +3 in cell 1, the guest binds to or undoes a flaw of the cell's own (N with 2 bonds, N with 4 bonds, Si with 5 bonds), which may hold some of the charge, and may be rarer in a real film.", "At charge +3 in cell 1, the film ends 0.22 eV lower in r²SCAN once the guest is taken out again, and that gain isn't counted.", "At charge +3 in cell 2, the guest binds to or undoes a flaw of the cell's own (N with 2 bonds, N with 4 bonds), which may hold some of the charge, and may be rarer in a real film.", "At charge +3 in cell 3, the guest binds to or undoes a flaw of the cell's own (N with 2 bonds), which may hold some of the charge, and may be rarer in a real film.", "At charge +3 in cell 4, the guest binds to or undoes a flaw of the cell's own (N with 2 bonds, Si with 5 bonds), which may hold some of the charge, and may be rarer in a real film.", "At charge +3, the cells' sites rank quite differently in PBEsol than in r²SCAN, so the mean there is probably too high, and its levels unsure."]}, "run_times": ["the guest's starting places, by geometry alone, 4 runs: 16 to 34 s each on 4 vCPUs (Intel Xeon).", "relaxations with a learned potential, and not DFT, 40 runs (113 atoms): 6 to 30 s each on one shared H100.", "relaxations at each charge, in r²SCAN at the searches' cutoff, in our DFT code, 4 runs (113 atoms): 200 to 237 s each on one H100.", "relaxations at each charge, in r²SCAN at the searches' cutoff, in our DFT code, 7 runs (113 atoms): 157 to 1,820 s each on 4 vCPUs (AMD EPYC 9755).", "single points in r²SCAN, then r²SCAN+rVV10, then PBEsol, with the search for lower states, in our DFT code, 20 runs (112 to 113 atoms): 47 to 240 s each on 8 vCPUs (AMD EPYC, AMD EPYC 9755, Intel Xeon).", "single points in HSE06, then DD-PBE0, with the search for lower states, in our DFT code, 4 runs (112 atoms): 13 to 22 s each on one H200.", "relaxations of the film with the guest taken out, in r²SCAN at the searches' cutoff, in our DFT code, 4 runs (112 atoms): 177 to 360 s each on 4 vCPUs (AMD EPYC 9755, Intel Xeon).", "single points in r²SCAN, with the search for lower states, in our DFT code, 4 runs (112 atoms): 36 to 135 s each on 8 vCPUs (AMD EPYC, AMD EPYC 9755, Intel Xeon).", "single points in HSE06, then DD-PBE0, with the search for lower states, in our DFT code, 16 runs (113 atoms): 23 to 47 s each on one H100.", "the free atom in r²SCAN, in our DFT code (1 atoms): 28 s on 8 vCPUs (AMD EPYC).", "the free atom in r²SCAN+rVV10, in our DFT code (1 atoms): 37 s on 8 vCPUs (AMD EPYC).", "the free atom in PBEsol, in our DFT code (1 atoms): 21 s on 8 vCPUs (AMD EPYC).", "the free atom in HSE06, in our DFT code (1 atoms): 31 s on 8 vCPUs (AMD EPYC).", "the free atom in DD-PBE0, in our DFT code (1 atoms): 72 s on 8 vCPUs (Intel Xeon).", "the guest's own crystal, relaxed in r²SCAN, in our DFT code (2 atoms): 22 s on 8 vCPUs (AMD EPYC).", "the guest's own crystal, relaxed in r²SCAN+rVV10, in our DFT code (2 atoms): 30 s on 8 vCPUs (AMD EPYC).", "the guest's own crystal, relaxed in PBEsol, in our DFT code (2 atoms): 14 s on 8 vCPUs (AMD EPYC)."]}